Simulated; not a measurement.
{"material": "amorphous Sn₃₉In₂₂Zn₂₂Al₁₇ oxide", "nominal_atomic_percent": {"Al": 6.58, "In": 8.51, "O": 61.32, "Sn": 15.09, "Zn": 8.51}, "how_its_cells_were_made": "The learned potential PET-MAD-S 1.6 cooled 6 melts of about 100 atoms (starting temperature 3400 to 4000 K) at 76 to 89 K/ps, with its pressure corrected to DFT's, to 45% of their starting temperature, and then to 300 K in a few ps. VASP, in r²SCAN+rVV10 without spin, then relaxed each glass's atoms and volume at 0 K. Springs kept the hot anions from pairing. So fast a quench leaves more disorder than a real glass has, and the composition may really crystallise or unmix.", "cell": "Number 3 of 6. One cell's values scatter about the glass's.", "atoms_in_the_cell": {"Al": 7, "In": 9, "O": 62, "Sn": 15, "Zn": 8}, "structure": {"method": "A learned potential's quench, last relaxed in r²SCAN+rVV10 by our DFT code.", "cubic_cell_side_angstrom": 10.838, "positions_angstrom": {"Al": [[7.41, 4.57, 3.03], [1.02, 1.61, 3.64], [3.83, 7.84, 10.57], [9.65, 10.08, 9.34], [8.29, 6.58, 0.82], [2.1, 3.09, 6.32], [3.99, 10.69, 2.91]], "In": [[9.44, 9.24, 1.66], [10.69, 5.97, 6.11], [4.32, 0.26, 6.7], [10.35, 1.81, 0.45], [0.61, 7.28, 10.32], [1.79, 1.13, 9.22], [10.27, 3.67, 8.26], [7.22, 5.55, 8.34], [10.45, 6.44, 2.92]], "O": [[3.09, 1.65, 5.9], [5.31, 4.94, 9.29], [8.05, 10.46, 2.64], [0.72, 2.45, 5.18], [10.16, 0.44, 4.4], [10.46, 0.8, 9.47], [5.74, 9.75, 7.45], [5.81, 8.17, 4.49], [8.51, 9.7, 10.62], [1.71, 2.38, 0.05], [5.09, 9.03, 10.28], [10.73, 8.71, 8.97], [8.94, 2.31, 6.9], [1.08, 4.52, 7.03], [0.14, 8.63, 3.02], [4.66, 1.53, 2.55], [6.19, 0.51, 10.79], [7.44, 7.96, 1.59], [9.53, 7.13, 4.84], [8.35, 1.94, 1.29], [2.22, 2.78, 2.99], [3.21, 0.12, 0.98], [1.32, 7.1, 7.2], [4.7, 6.91, 0.98], [3.26, 9.16, 6.59], [0.27, 10.02, 6.42], [4.83, 10.8, 4.58], [6.03, 1.77, 7.13], [6.77, 7.31, 7.15], [7.09, 2.76, 9.36], [0.14, 10.47, 0.95], [3.42, 4.33, 1.42], [5.53, 9.69, 2.31], [1.07, 5.5, 1.71], [2.09, 0.24, 3.3], [1.59, 5.62, 9.64], [6.66, 5.69, 4.2], [4.11, 6.27, 6.54], [3.32, 3.75, 7.75], [10.58, 2.08, 2.49], [6.34, 4.38, 6.75], [9.19, 5.24, 7.44], [7.79, 6.23, 10.11], [5.64, 3.29, 4.47], [0.91, 2.08, 7.61], [8.63, 10.51, 7.96], [8.09, 9.23, 5.29], [0.88, 5.59, 4.32], [10.26, 3.67, 10.28], [3.11, 4.12, 5.06], [3.65, 7.3, 8.87], [3.93, 1.25, 8.67], [2.37, 10.02, 9.09], [3.97, 6.05, 3.64], [7.42, 1.05, 4.7], [6.46, 4.08, 1.59], [3.25, 8.93, 2.94], [4.72, 2.71, 10.68], [8.64, 5.56, 2.23], [2.22, 8.22, 0.43], [9.94, 7.32, 0.84], [8.32, 3.37, 4.04]], "Sn": [[8.79, 1.5, 3.24], [4.79, 7.68, 2.84], [10.5, 1.11, 6.29], [4.8, 8.01, 7.27], [1.52, 9.03, 7.62], [3.31, 2.29, 1.29], [7.16, 2.79, 5.72], [2.64, 5.66, 7.93], [4.96, 5.05, 5.18], [6.65, 9.54, 0.6], [2.36, 4.83, 3.17], [5.05, 3.04, 8.58], [6.63, 2.4, 0.47], [1.69, 9.64, 1.87], [6.65, 10.05, 4.15]], "Zn": [[1.16, 4.33, 0.2], [4.32, 10.82, 10.1], [5.0, 5.0, 0.43], [7.62, 1.24, 8.3], [7.58, 9.16, 7.19], [7.56, 7.19, 5.09], [4.06, 2.19, 4.32], [10.07, 9.19, 4.8]]}}, "density": {"method": "The volume that VASP's r²SCAN+rVV10 gave after the learned potential's quench.", "known_error": "It was 4% from the measured density (root mean square) in 45 oxide glasses and dense films.", "g_per_cm3": 5.89}, "thermal_conductivity": {"method": "Calculated by the harmonic theory of Allen and Feldman, in r²SCAN+rVV10 without spin, by our plane-wave PAW DFT code. That relaxed the cell's atoms again at its volume, to 0.003 eV/Å, and found its force constants by perturbation theory, at 500 eV and Γ. They were interpolated to 4×4×4 wavevectors, with the long-ranged forces of the Born charges. A mode's diffusivity sums its couplings to the others by the heat flux, and we gave that sum's delta function a Gaussian's standard deviation of 1.1 meV, which is four spacings of the lower half of the modes. The modes have Bose–Einstein statistics, and the structure is frozen at every temperature. Anharmonicity, the long free paths of sound waves, any electrons' heat and a film's interfaces are left out.", "known_error": "It usually reads low, and it failed its check on films. For about 55 bulk oxide glasses at room temperature, it gave a median 0.8 of the measured value, and 0.65 to 1.1 for eight in ten. About a quarter of those were measured as diffusivities, which we multiplied by our own heat capacities. For 19 oxide and nitride films the median was 0.8 too, but that range was 0.5 to 1.6, and it predicted the changes between one laboratory's films no better than assuming none. In–Zn and In–Ga–Zn oxides read 0.45 to 0.75, and no oxide of Hf or Zr could be checked. Other temperatures are nearly unchecked, and the cold values can be much lower still, as Si₃N₄'s was at 100 K.", "at_300_k_w_per_m_k": 0.777, "along_x_y_and_z_at_300_k_w_per_m_k": [0.785, 0.827, 0.719], "by_temperature_w_per_m_k": {"100 K": 0.418, "150 K": 0.556, "200 K": 0.656, "250 K": 0.727, "300 K": 0.777, "400 K": 0.84, "500 K": 0.875, "600 K": 0.896}}, "dielectric_response": {"method": "Perturbation theory in r²SCAN+rVV10 by our DFT code, on a shifted 2×2×2 mesh, with the ions' part from the harmonic modes at Γ. One soft mode can dominate that part in a cell.", "known_error": "These weren't themselves checked against measurements. In 356 oxide cells both constants were a median 2% above those of a method in VASP, whose static constant erred by about 25% against measured oxides. That one was 1.6 to 1.8 times too high for five of nine films with much La or Zr, and only 0.4 to 0.6 of the four highest measured constants, those of Nb₂O₅, SrTa₂O₆, LaLuO₃ and a bismuth borate.", "electronic_dielectric_constant": 3.96, "static_dielectric_constant": 12.6, "mean_born_charges_e": {"Al": 2.91, "In": 3.2, "O": -2.03, "Sn": 3.97, "Zn": 2.17}}, "run_times": ["r²SCAN+rVV10 relaxation, perturbation theory with a field and Allen–Feldman sums in our DFT code (101 atoms): 612 s on 16 vCPUs (AMD EPYC)."]}